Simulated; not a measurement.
{"material": "amorphous SiO₂/largely crystalline HfO₂ with an oxide layer of 75% Al and 25% Ga", "family": "dipole layers between amorphous silica and largely crystalline hafnia", "design": {"dopant": "Ga", "codopant": "Al", "share": 75}, "added_cations_1e14_per_cm2": {"Al": 5.44, "Ga": 1.81}, "method": "Learned potentials made this structure. NEP89 quenched the two films, and PET-MAD relaxed them, and then, with every mass set to 25 u, melted the middle of the stack at 5000 K, held it at 3200 K for 4.5 ps, cooled it to 1400 K in 9 ps and then to 100 K, and relaxed it. r²SCAN at 500 eV (PAW, Γ point, dipole correction) then relaxed it for up to 12 steps, towards 0.12 eV/Å. Atoms tagged 0 stayed where the potentials put them, and those tagged 2 moved as one body. The undoped stacks' and crystalline oxides' values were calculated beforehand in the DFT code, with the same PAW files. A threshold shift is the vacuum step of a blank, which is the same stack with a layer of HfO₂, less this stack's.", "check_against_measurements": "This method missed its check: for six elements, differences between mean shifts were 0.32 V off, where 0.25 was allowed and predicting no change gives 0.44. That supports a large change's direction, and not its size. The other quantities are unchecked. Measured with Al alone, in other stacks: +40 mV for each 10¹⁴/cm² (Suarez-Segovia et al., IEEE Electron Device Letters), and +0.12 V for 0.56 nm of its oxide (Zheng et al., IEEE Transactions on Electron Devices, 2022). No measured shift was compared for Ga.", "limits": "There is no silicon channel, gate metal or fixed charge, and the layer was put at the interface by hand. The potentials have no explicit long-range electrostatics. PET-MAD's energies favour large dipoles more than r²SCAN's do, so it probably exaggerates differences between layers. The slab's free faces can set its gap. The melt's height is fixed by an assumed volume for each oxide, which the added thickness mostly repeats.", "note": "This is one small glass. Its step scatters from glass to glass by 0.6 to 1.2 V, depending on the layer, so only the mean of many is a prediction. A state's shares are as the DFT code divides it among the atoms, and another division would give other shares.", "zero_of_the_shifts": "The blank only adds HfO₂ to HfO₂, which should shift nothing, yet its vacuum step lies 0.26 ± 0.05 V from that of the stack with no layer, for an unknown cause. So the zero of these shifts is unsure by about that much, and those from the blank were mostly more negative than the measured ones.", "threshold_shift_of_all_cells_V": {"mean": 0.193, "standard_error": 0.076, "cells": 128, "mean_from_the_stack_with_no_layer": 0.458}, "r2SCAN": {"vacuum_step_hafnia_less_silica_eV": -1.451, "slab_gap_eV": 3.623, "highest_filled_state_shares": {"O": 0.96, "Si": 0.0, "Hf": 0.04, "Ga": 0.0, "Al": 0.0}, "lowest_empty_state_shares": {"O": 0.4, "Si": 0.0, "Hf": 0.58, "Ga": 0.01, "Al": 0.01}, "threshold_shift_V": 0.904, "largest_force_left_eV_per_angstrom": 0.089, "dopants": {"Al": {"effective_coordination_number": 3.91, "oxygen_bond_angstrom": 1.766, "share_of_its_oxygens_on_Si": 0.5, "share_of_its_oxygens_on_Hf": 0.55}, "Ga": {"effective_coordination_number": 4.0, "oxygen_bond_angstrom": 1.871, "share_of_its_oxygens_on_Si": 0.5, "share_of_its_oxygens_on_Hf": 0.75}}, "Si_O_Si_bridges": 39, "oxygens_on_one_Si": 18, "O_O_bonds": 0}, "structure_from_the_learned_potentials": {"cell_angstrom": [10.5, 10.5, 29.0], "elements": "O O Si Si O O O O O Si O O O Si Si Si O O Si O Si O O Si O Si O Si O O O O O O O Si Si O Si O Si Si Si O O O Si Si O Si O O O O Si O O Si O O O O O O Si O O O O O Si O Hf O O O O Hf Hf Hf O O O O O Hf O Hf O Hf O O O O Hf Hf O O Hf O O O Hf Hf Hf O O O O Hf O O Hf O O Hf Hf O O O O O O O O Hf O Hf O O O O Hf O O O Hf Hf O Hf O O Hf O O O O O O O O Ga Al O Ga Al O Al O Al O Al Al O", "tags": "01011100010100111110101100111011011000000010000101000001101110110101001122121222111121212111222212121112122211222112112212211112111212212221121211111111111111111111", "positions_angstrom": [[4.548, 9.423, 6.495], [9.81, 3.45, 9.606], [1.286, 8.733, 9.104], [0.682, 2.626, 9.907], [4.027, 1.816, 13.416], [3.306, 0.777, 10.662], [8.358, 1.677, 8.665], [8.595, 7.397, 7.958], [8.01, 4.345, 7.77], [4.272, 6.603, 10.475], [7.079, 8.586, 6.005], [0.732, 1.571, 11.139], [4.397, 6.359, 8.882], [4.321, 5.8, 7.385], [1.405, 6.951, 15.862], [3.285, 0.419, 13.749], [8.922, 8.517, 10.415], [8.678, 1.824, 13.156], [9.08, 0.424, 13.871], [0.946, 1.65, 8.647], [9.341, 7.279, 9.396], [2.76, 8.645, 8.416], [5.875, 1.277, 9.883], [4.011, 3.273, 12.678], [8.089, 6.135, 5.779], [7.242, 4.876, 6.426], [4.286, 8.172, 10.87], [4.346, 1.845, 10.01], [4.275, 9.627, 13.6], [6.336, 0.711, 5.523], [4.994, 4.257, 13.57], [2.853, 5.978, 11.023], [6.229, 2.314, 7.562], [9.172, 5.321, 16.324], [2.533, 3.934, 12.668], [0.662, 1.818, 7.036], [0.393, 9.435, 6.429], [3.767, 2.085, 8.497], [6.037, 2.273, 5.965], [2.039, 2.406, 6.46], [8.977, 3.139, 8.234], [6.831, 1.205, 8.563], [1.834, 0.372, 11.227], [0.237, 0.528, 6.13], [6.647, 10.227, 7.942], [4.456, 2.57, 5.824], [3.451, 2.866, 7.08], [8.382, 8.556, 11.939], [1.895, 8.942, 5.987], [1.844, 4.783, 11.422], [9.952, 2.892, 6.951], [6.951, 3.549, 5.453], [3.434, 4.455, 7.362], [9.718, 8.455, 5.836], [8.378, 7.651, 6.371], [4.473, 3.044, 11.124], [1.816, 3.744, 10.145], [3.227, 8.516, 6.842], [8.782, 7.016, 12.599], [0.439, 7.96, 16.71], [2.002, 0.143, 12.824], [3.613, 6.975, 6.515], [7.144, 3.093, 14.955], [7.84, 4.303, 12.376], [6.135, 9.835, 6.445], [8.802, 5.941, 10.057], [0.512, 7.299, 9.28], [6.829, 8.863, 12.088], [0.296, 9.447, 8.042], [5.799, 5.492, 6.819], [8.206, 3.312, 13.649], [1.344, 9.535, 10.496], [1.526, 0.048, 22.017], [5.361, 8.802, 21.538], [6.374, 3.501, 19.842], [0.158, 0.052, 23.49], [3.962, 3.854, 16.286], [9.363, 1.797, 23.117], [1.525, 7.048, 22.016], [9.363, 8.796, 23.12], [8.45, 2.911, 17.593], [6.899, 8.136, 17.575], [4.315, 0.078, 19.174], [1.57, 5.802, 17.12], [5.406, 7.051, 23.496], [5.59, 4.728, 15.694], [8.218, 0.047, 23.546], [5.58, 5.38, 19.415], [2.638, 1.798, 21.733], [2.544, 3.936, 17.701], [3.88, 4.577, 18.966], [5.583, 1.545, 17.396], [0.159, 7.05, 23.49], [8.218, 3.548, 23.544], [4.11, 8.796, 23.121], [6.775, 7.048, 22.022], [6.57, 5.004, 17.552], [0.111, 5.304, 21.533], [3.789, 0.201, 17.16], [7.886, 1.798, 21.734], [0.346, 5.144, 11.839], [0.178, 0.7, 17.364], [0.176, 6.892, 18.54], [1.526, 3.548, 22.016], [3.131, 8.771, 19.541], [8.217, 7.047, 23.547], [5.406, 0.05, 23.495], [7.887, 5.299, 21.733], [2.588, 9.29, 17.752], [5.676, 1.57, 19.48], [7.889, 8.797, 21.734], [5.407, 3.55, 23.496], [4.11, 5.297, 23.122], [1.042, 3.229, 16.101], [8.704, 8.266, 15.33], [4.111, 1.796, 23.123], [7.607, 8.777, 19.212], [9.331, 5.565, 18.885], [0.111, 8.802, 21.534], [5.36, 5.302, 21.539], [4.464, 7.4, 18.786], [0.158, 3.549, 23.488], [2.965, 3.549, 23.544], [1.692, 10.453, 19.949], [8.052, 0.03, 17.681], [0.908, 1.5, 19.097], [1.35, 3.391, 19.41], [6.775, 0.047, 22.023], [6.845, 7.016, 19.945], [1.664, 7.307, 19.804], [9.538, 4.057, 14.158], [2.966, 0.047, 23.545], [7.421, 1.623, 16.577], [0.111, 1.803, 21.531], [2.639, 8.798, 21.73], [6.884, 0.112, 19.926], [9.362, 5.298, 23.118], [6.774, 3.548, 22.022], [5.359, 1.803, 21.538], [8.815, 6.526, 14.636], [2.573, 7.669, 15.114], [2.965, 7.048, 23.543], [9.449, 9.592, 16.618], [2.638, 5.298, 21.732], [5.573, 5.852, 11.114], [9.152, 9.724, 12.799], [0.499, 6.097, 14.793], [5.0, 7.273, 13.424], [2.746, 0.619, 15.318], [6.977, 5.796, 14.439], [4.884, 6.601, 15.996], [5.956, 5.722, 12.841], [4.253, 7.991, 14.848], [9.486, 8.552, 18.603], [1.084, 1.399, 15.867], [5.136, 8.629, 12.29], [4.756, 9.154, 16.202], [9.14, 5.373, 11.62], [8.057, 0.298, 15.154], [8.356, 4.663, 17.75], [2.528, 1.785, 17.788], [0.031, 4.491, 15.488], [5.267, 7.779, 17.25], [10.446, 0.349, 14.813]]}, "structure_after_r2SCAN": {"cell_angstrom": [10.5, 10.5, 29.0], "elements": "O O Si Si O O O O O Si O O O Si Si Si O O Si O Si O O Si O Si O Si O O O O O O O Si Si O Si O Si Si Si O O O Si Si O Si O O O O Si O O Si O O O O O O Si O O O O O Si O Hf O O O O Hf Hf Hf O O O O O Hf O Hf O Hf O O O O Hf Hf O O Hf O O O Hf Hf Hf O O O O Hf O O Hf O O Hf Hf O O O O O O O O Hf O Hf O O O O Hf O O O Hf Hf O Hf O O Hf O O O O O O O O Ga Al O Ga Al O Al O Al O Al Al O", "tags": "01011100010100111110101100111011011000000010000101000001101110110101001122121222111121212111222212121112122211222112112212211112111212212221121211111111111111111111", "positions_angstrom": [[4.548, 9.423, 6.495], [9.83, 3.425, 9.623], [1.286, 8.733, 9.104], [0.708, 2.6, 9.924], [4.17, 1.727, 13.36], [3.348, 0.751, 10.634], [8.358, 1.677, 8.665], [8.595, 7.397, 7.958], [8.01, 4.345, 7.77], [4.389, 6.537, 10.484], [7.079, 8.586, 6.005], [0.789, 1.538, 11.157], [4.397, 6.359, 8.882], [4.321, 5.8, 7.385], [1.667, 6.761, 15.789], [3.465, 0.31, 13.698], [8.963, 8.48, 10.382], [8.864, 1.659, 13.077], [9.314, 0.287, 13.815], [0.946, 1.65, 8.647], [9.36, 7.248, 9.371], [2.76, 8.645, 8.416], [5.893, 1.265, 9.884], [4.12, 3.203, 12.666], [8.089, 6.135, 5.779], [7.242, 4.876, 6.426], [4.437, 8.1, 10.89], [4.367, 1.833, 9.989], [4.46, 9.535, 13.556], [6.336, 0.711, 5.523], [5.157, 4.156, 13.525], [2.989, 5.901, 11.075], [6.229, 2.314, 7.562], [9.436, 5.155, 16.244], [2.636, 3.862, 12.7], [0.662, 1.818, 7.036], [0.393, 9.435, 6.429], [3.767, 2.085, 8.497], [6.037, 2.273, 5.965], [2.039, 2.406, 6.46], [8.977, 3.139, 8.234], [6.831, 1.205, 8.563], [1.898, 0.34, 11.228], [0.237, 0.528, 6.13], [6.647, 10.227, 7.942], [4.456, 2.57, 5.824], [3.451, 2.866, 7.08], [8.533, 8.473, 11.932], [1.895, 8.942, 5.987], [1.957, 4.721, 11.449], [9.952, 2.892, 6.951], [6.951, 3.549, 5.453], [3.434, 4.455, 7.362], [9.718, 8.455, 5.836], [8.378, 7.651, 6.371], [4.513, 3.034, 11.092], [1.864, 3.696, 10.166], [3.227, 8.516, 6.842], [8.901, 6.912, 12.531], [0.721, 7.773, 16.652], [2.148, 0.072, 12.807], [3.613, 6.975, 6.515], [7.364, 2.922, 14.885], [8.038, 4.166, 12.335], [6.135, 9.835, 6.445], [8.857, 5.888, 10.009], [0.512, 7.299, 9.28], [7.007, 8.864, 12.132], [0.296, 9.447, 8.042], [5.799, 5.492, 6.819], [8.42, 3.149, 13.585], [1.369, 9.512, 10.506], [1.847, -0.193, 21.952], [5.682, 8.561, 21.473], [6.681, 3.265, 19.779], [0.478, -0.189, 23.425], [4.242, 3.642, 16.234], [9.684, 1.557, 23.053], [1.846, 6.807, 21.951], [9.684, 8.556, 23.055], [8.773, 2.71, 17.471], [7.19, 7.951, 17.498], [4.589, -0.128, 19.126], [1.855, 5.615, 17.042], [5.727, 6.81, 23.431], [5.854, 4.548, 15.644], [8.538, -0.193, 23.481], [5.903, 5.14, 19.353], [2.959, 1.557, 21.669], [2.828, 3.741, 17.645], [4.18, 4.412, 18.876], [5.867, 1.323, 17.341], [0.479, 6.81, 23.426], [8.538, 3.308, 23.48], [4.431, 8.556, 23.056], [7.095, 6.807, 21.957], [6.871, 4.788, 17.483], [0.431, 5.063, 21.468], [4.063, 0.019, 17.102], [8.207, 1.558, 21.669], [0.461, 5.119, 11.847], [0.493, 0.47, 17.319], [0.47, 6.685, 18.471], [1.846, 3.307, 21.952], [3.421, 8.562, 19.47], [8.538, 6.806, 23.482], [5.727, -0.191, 23.43], [8.207, 5.058, 21.668], [2.89, 9.083, 17.685], [5.965, 1.332, 19.42], [8.209, 8.557, 21.669], [5.727, 3.309, 23.432], [4.431, 5.057, 23.058], [1.288, 3.065, 16.064], [8.992, 8.078, 15.269], [4.432, 1.556, 23.058], [7.884, 8.544, 19.154], [9.658, 5.322, 18.809], [0.432, 8.562, 21.469], [5.681, 5.062, 21.474], [4.78, 7.227, 18.73], [0.478, 3.309, 23.424], [3.286, 3.308, 23.48], [1.992, 10.248, 19.885], [8.348, -0.146, 17.617], [1.198, 1.299, 19.054], [1.691, 3.17, 19.401], [7.096, -0.194, 21.958], [7.162, 6.774, 19.875], [1.963, 7.084, 19.729], [9.771, 3.847, 14.103], [3.286, -0.193, 23.48], [7.692, 1.426, 16.509], [0.431, 1.562, 21.467], [2.96, 8.558, 21.665], [7.178, -0.12, 19.862], [9.683, 5.057, 23.054], [7.095, 3.308, 21.957], [5.68, 1.563, 21.474], [9.066, 6.359, 14.546], [2.829, 7.488, 15.038], [3.286, 6.807, 23.479], [9.729, 9.39, 16.576], [2.959, 5.058, 21.667], [5.708, 5.771, 11.074], [9.414, 9.57, 12.769], [0.754, 5.919, 14.714], [5.267, 7.175, 13.392], [2.98, 0.462, 15.284], [7.215, 5.63, 14.387], [5.136, 6.418, 15.948], [6.156, 5.603, 12.794], [4.503, 7.829, 14.817], [9.757, 8.331, 18.537], [1.326, 1.24, 15.825], [5.328, 8.551, 12.28], [5.042, 8.976, 16.141], [9.264, 5.266, 11.528], [8.287, 0.119, 15.081], [8.66, 4.457, 17.664], [2.811, 1.602, 17.734], [0.282, 4.311, 15.401], [5.557, 7.594, 17.183], [10.677, 0.252, 14.75]]}, "run_times": ["melt and quench of 2 cells with the learned potential PET-MAD, 64 runs (164 atoms): 2,020 to 6,448 s each on 4 vCPUs (AMD EPYC, Intel Xeon).", "r²SCAN relaxation, 128 runs (164 atoms): 102 to 666 s each on 16 vCPUs (AMD EPYC, Intel Xeon).", "HSE06 single point, 4 runs (164 atoms): 408 to 1,128 s each on 16 vCPUs (AMD EPYC, Intel Xeon)."]}